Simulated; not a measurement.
{"series": "Loss of NMe2 from M(NMe2)2 as a radical, in the gas", "what_changes": "the central atom, M", "about": "These values are gathered from the members' own records, and the series may have further members that aren't given here. A pair of members is compared in the methods that have both. The methods disagree on it if two put it in opposite orders, each by more than any stated margin, and it's otherwise too close to tell if one is within that margin. Signs are counted likewise. A percentage is null where the mean size is within the margin. Agreement between methods doesn't show that they're right.", "quantities": [{"quantity": "the reaction's enthalpy at 298 K, in kJ/mol", "methods_and_checks": [{"for": ["Be(NMe2)2", "Mg(NMe2)2", "Ca(NMe2)2", "Sr(NMe2)2", "Ba(NMe2)2", "Zn(NMe2)2", "Cd(NMe2)2", "B(NMe2)2", "Al(NMe2)2", "Ga(NMe2)2", "In(NMe2)2", "Si(NMe2)2", "Ge(NMe2)2", "Sn(NMe2)2", "Pb(NMe2)2", "P(NMe2)2", "As(NMe2)2", "Sb(NMe2)2", "Bi(NMe2)2", "S(NMe2)2", "Se(NMe2)2", "Te(NMe2)2"], "about": "Single points, in Gaussian bases, on PBE0-D3(BJ) structures, with shared vibrational and spin–orbit terms. CCSD(T) is in a triple-zeta basis, with MP2's correction to quadruple zeta. A member may never have been made. The check that follows covers only the members that are marked as within it. On 36 measured main-group bond enthalpies (nearly all to H, halogens or alkyls, and none of them to Ga or In), ωB97M-V is off by a mean of 10 kJ/mol (3.1%), and passes the marks that were set beforehand."}, {"for": ["Ti(NMe2)2", "Zr(NMe2)2", "Hf(NMe2)2", "Ta(NMe2)2"], "about": "Single points, in Gaussian bases, on PBE0-D3(BJ) structures, with shared vibrational and spin–orbit terms. CCSD(T) is in a triple-zeta basis, with MP2's correction to quadruple zeta. A member may never have been made. The check that follows covers only the members that are marked as within it. On 30 measured transition metals' bond enthalpies (nearly all to F, Cl or methyl, and none of them to Zr or Hf), ωB97M-V is off by a mean of 18 kJ/mol (4.8%), and passes the marks that were set beforehand."}], "members": [{"member": "Be(NMe2)2", "ωB97M-V": 435.5, "PBE0-D3(BJ)": 405.1, "r²SCAN-D4": 390.6, "ωB97M(2)": 423.4, "CCSD(T)": 429.7}, {"member": "Mg(NMe2)2", "ωB97M-V": 283.8, "PBE0-D3(BJ)": 256.9, "r²SCAN-D4": 248.1, "ωB97M(2)": 272.5, "CCSD(T)": 285.7}, {"member": "Ca(NMe2)2", "ωB97M-V": 265.6, "PBE0-D3(BJ)": 246.5, "r²SCAN-D4": 244.8, "ωB97M(2)": 251.2, "CCSD(T)": 263.5}, {"member": "Sr(NMe2)2", "ωB97M-V": 251.3, "PBE0-D3(BJ)": 233.4, "r²SCAN-D4": 228.9, "ωB97M(2)": 240.4, "CCSD(T)": 251.2}, {"member": "Ba(NMe2)2", "ωB97M-V": 263.6, "PBE0-D3(BJ)": 247.8, "r²SCAN-D4": 242.8, "ωB97M(2)": 252.1, "CCSD(T)": 254.6}, {"member": "Ti(NMe2)2", "note": "ωB97M-V's reaction energy is 30 kJ/mol below CCSD(T)'s 376 (both electronic), so the main value is unsure. The DFT code warned of Ti(NMe2) in CCSD(T) (other roots), so that method's value is less sure.", "ωB97M-V": 336.0, "PBE0-D3(BJ)": 333.1, "r²SCAN-D4": 337.0, "ωB97M(2)": 351.0, "CCSD(T)": 366.3}, {"member": "Zr(NMe2)2", "note": "In ωB97M-V, Zr(NMe2)2 is a mixture of spins (⟨S²⟩ is 0.50, against 0.00 for a pure singlet), and its energy isn't corrected for that. The methods disagree on the spin of Zr(NMe2)2: the triplet is lower in r²SCAN-D4. Every value is for the singlet. The methods disagree on the spin of Zr(NMe2): the quartet is lower in r²SCAN-D4. Every value is for the doublet.", "ωB97M-V": 368.1, "PBE0-D3(BJ)": 377.4, "r²SCAN-D4": 372.9, "ωB97M(2)": 378.4, "CCSD(T)": 380.4}, {"member": "Hf(NMe2)2", "ωB97M-V": 382.4, "PBE0-D3(BJ)": 377.6, "r²SCAN-D4": 378.4, "ωB97M(2)": 402.4, "CCSD(T)": 403.0}, {"member": "Ta(NMe2)2", "note": "The DFT code warned of Ta(NMe2) in CCSD(T) (reference not lowest), so that method's value is less sure.", "ωB97M-V": 388.5, "PBE0-D3(BJ)": 386.4, "r²SCAN-D4": 380.7, "ωB97M(2)": 413.3, "CCSD(T)": 405.3}, {"member": "Zn(NMe2)2", "ωB97M-V": 289.2, "PBE0-D3(BJ)": 271.9, "r²SCAN-D4": 262.4, "ωB97M(2)": 299.4, "CCSD(T)": 308.7}, {"member": "Cd(NMe2)2", "note": "CCSD(T) is unsure for Cd(NMe2), whose T1 diagnostic is 0.040.", "ωB97M-V": 220.7, "PBE0-D3(BJ)": 191.8, "r²SCAN-D4": 177.1, "ωB97M(2)": 224.8, "CCSD(T)": 218.9}, {"member": "B(NMe2)2", "ωB97M-V": 310.1, "PBE0-D3(BJ)": 339.8, "r²SCAN-D4": 335.5, "ωB97M(2)": 324.9, "CCSD(T)": 314.7}, {"member": "Al(NMe2)2", "ωB97M-V": 178.1, "PBE0-D3(BJ)": 195.1, "r²SCAN-D4": 203.0, "ωB97M(2)": 193.2, "CCSD(T)": 197.1}, {"member": "Ga(NMe2)2", "ωB97M-V": 96.3, "PBE0-D3(BJ)": 100.9, "r²SCAN-D4": 104.1, "ωB97M(2)": 107.0, "CCSD(T)": 100.7}, {"member": "In(NMe2)2", "note": "The DFT code warned of In(NMe2)2 in CCSD(T) (large singles), so that method's value is less sure.", "ωB97M-V": 59.1, "PBE0-D3(BJ)": 62.7, "r²SCAN-D4": 72.2, "ωB97M(2)": 63.5, "CCSD(T)": 58.1}, {"member": "Si(NMe2)2", "ωB97M-V": 352.9, "PBE0-D3(BJ)": 331.5, "r²SCAN-D4": 319.8, "ωB97M(2)": 355.6, "CCSD(T)": 348.5}, {"member": "Ge(NMe2)2", "ωB97M-V": 282.4, "PBE0-D3(BJ)": 272.2, "r²SCAN-D4": 263.9, "ωB97M(2)": 292.4, "CCSD(T)": 287.0}, {"member": "Sn(NMe2)2", "ωB97M-V": 247.1, "PBE0-D3(BJ)": 236.6, "r²SCAN-D4": 229.8, "ωB97M(2)": 256.1, "CCSD(T)": 252.1}, {"member": "Pb(NMe2)2", "ωB97M-V": 188.1, "PBE0-D3(BJ)": 181.2, "r²SCAN-D4": 174.4, "ωB97M(2)": 197.8, "CCSD(T)": 195.2}, {"member": "P(NMe2)2", "ωB97M-V": 266.3, "PBE0-D3(BJ)": 267.1, "r²SCAN-D4": 256.5, "ωB97M(2)": 269.5, "CCSD(T)": 262.3}, {"member": "As(NMe2)2", "note": "In ωB97M-V, As(NMe2) is a mixture of spins (⟨S²⟩ is 0.54, against 0.00 for a pure singlet), and its energy isn't corrected for that. The methods disagree on the spin of As(NMe2): the triplet is lower in PBE0-D3(BJ) and r²SCAN-D4. Every value is for the singlet.", "ωB97M-V": 229.9, "PBE0-D3(BJ)": 228.1, "r²SCAN-D4": 218.6, "ωB97M(2)": 237.7, "CCSD(T)": 233.2}, {"member": "Sb(NMe2)2", "note": "In ωB97M-V the broken-symmetry singlet (a mixture of spins, with ⟨S²⟩ = 0.74 in ωB97M-V) of Sb(NMe2) is only 7 kJ/mol higher, which is too little to be sure of its spin.", "ωB97M-V": 203.2, "PBE0-D3(BJ)": 195.6, "r²SCAN-D4": 185.8, "ωB97M(2)": 212.0, "CCSD(T)": 206.6}, {"member": "Bi(NMe2)2", "note": "In ωB97M-V the broken-symmetry singlet (a mixture of spins, with ⟨S²⟩ = 0.79 in ωB97M-V) of Bi(NMe2) is only 10 kJ/mol higher, which is too little to be sure of its spin.", "ωB97M-V": 132.2, "PBE0-D3(BJ)": 126.6, "r²SCAN-D4": 117.8, "ωB97M(2)": 142.1, "CCSD(T)": 139.2}, {"member": "S(NMe2)2", "ωB97M-V": 205.3, "PBE0-D3(BJ)": 195.1, "r²SCAN-D4": 177.4, "ωB97M(2)": 212.0, "CCSD(T)": 207.5}, {"member": "Se(NMe2)2", "ωB97M-V": 178.0, "PBE0-D3(BJ)": 170.1, "r²SCAN-D4": 154.6, "ωB97M(2)": 189.5, "CCSD(T)": 187.1}, {"member": "Te(NMe2)2", "ωB97M-V": 173.5, "PBE0-D3(BJ)": 164.7, "r²SCAN-D4": 148.8, "ωB97M(2)": 184.9, "CCSD(T)": 184.4}], "agreement": {"margin": 4.0, "all methods": {"on_each_member's_sign": {"agree": 26, "disagree": 0}, "on_each_pair's_order": {"agree": 297, "disagree": 11, "too_close_to_tell": 17}}, "PBE0-D3(BJ) against ωB97M-V": {"on_each_member's_sign": {"agree": 26, "disagree": 0}, "on_each_pair's_order": {"agree": 306, "disagree": 4, "too_close_to_tell": 15}, "mean_difference": -7.38, "mean_absolute_difference_as_percent_of_the_mean_size": 4.9, "mean_absolute_difference_in_changes_between_members_as_percent_of_their_mean_size": 14.5}, "r²SCAN-D4 against ωB97M-V": {"on_each_member's_sign": {"agree": 26, "disagree": 0}, "on_each_pair's_order": {"agree": 303, "disagree": 8, "too_close_to_tell": 14}, "mean_difference": -13.9, "mean_absolute_difference_as_percent_of_the_mean_size": 7.8, "mean_absolute_difference_in_changes_between_members_as_percent_of_their_mean_size": 19.7}, "ωB97M(2) against ωB97M-V": {"on_each_member's_sign": {"agree": 26, "disagree": 0}, "on_each_pair's_order": {"agree": 314, "disagree": 2, "too_close_to_tell": 9}, "mean_difference": 6.15, "mean_absolute_difference_as_percent_of_the_mean_size": 4.3, "mean_absolute_difference_in_changes_between_members_as_percent_of_their_mean_size": 10.5}, "CCSD(T) against ωB97M-V": {"on_each_member's_sign": {"agree": 26, "disagree": 0}, "on_each_pair's_order": {"agree": 312, "disagree": 1, "too_close_to_tell": 12}, "mean_difference": 5.92, "mean_absolute_difference_as_percent_of_the_mean_size": 3.2, "mean_absolute_difference_in_changes_between_members_as_percent_of_their_mean_size": 9.9}}}, {"quantity": "the length of the bond that breaks, in Å", "methods_and_checks": ["Relaxed in PBE0-D3(BJ), in the DFT code. On 33 measured gas-phase bond lengths, PBE0-D3(BJ) is off by a mean of 0.009 Å (0.5%), and passes the marks that were set beforehand."], "members": [{"member": "Be(NMe2)2", "PBE0-D3(BJ)": 1.508}, {"member": "Mg(NMe2)2", "PBE0-D3(BJ)": 1.894}, {"member": "Ca(NMe2)2", "PBE0-D3(BJ)": 2.145}, {"member": "Sr(NMe2)2", "PBE0-D3(BJ)": 2.279}, {"member": "Ba(NMe2)2", "PBE0-D3(BJ)": 2.384}, {"member": "Ti(NMe2)2", "PBE0-D3(BJ)": 1.898}, {"member": "Zr(NMe2)2", "PBE0-D3(BJ)": 2.0}, {"member": "Hf(NMe2)2", "PBE0-D3(BJ)": 1.986}, {"member": "Ta(NMe2)2", "PBE0-D3(BJ)": 1.929}, {"member": "Zn(NMe2)2", "PBE0-D3(BJ)": 1.789}, {"member": "Cd(NMe2)2", "PBE0-D3(BJ)": 1.996}, {"member": "B(NMe2)2", "PBE0-D3(BJ)": 1.402}, {"member": "Al(NMe2)2", "PBE0-D3(BJ)": 1.789}, {"member": "Ga(NMe2)2", "PBE0-D3(BJ)": 1.852}, {"member": "In(NMe2)2", "PBE0-D3(BJ)": 2.11}, {"member": "Si(NMe2)2", "PBE0-D3(BJ)": 1.73}, {"member": "Ge(NMe2)2", "PBE0-D3(BJ)": 1.842}, {"member": "Sn(NMe2)2", "PBE0-D3(BJ)": 2.044}, {"member": "Pb(NMe2)2", "PBE0-D3(BJ)": 2.14}, {"member": "P(NMe2)2", "PBE0-D3(BJ)": 1.698}, {"member": "As(NMe2)2", "PBE0-D3(BJ)": 1.838}, {"member": "Sb(NMe2)2", "PBE0-D3(BJ)": 2.022}, {"member": "Bi(NMe2)2", "PBE0-D3(BJ)": 2.128}, {"member": "S(NMe2)2", "PBE0-D3(BJ)": 1.671}, {"member": "Se(NMe2)2", "PBE0-D3(BJ)": 1.828}, {"member": "Te(NMe2)2", "PBE0-D3(BJ)": 2.005}]}]}